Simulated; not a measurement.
{"formula": "Cs3KI4", "space_group": "Cmmm", "property": "orbital make-up of the electronic states", "method": {"name": "r²SCAN+rVV10, with Löwdin's projections of the states", "program": "our DFT code", "known_error": "In our tests on 61 crystals, our DFT code and VASP agreed within 0.05 eV on a centre and 1 point on a share nine times in ten, but another choice of orbitals often changes a share by 10 to 60% of itself, and typically moves a centre by 0.1 eV, or by 0.3 for an early metal's d and 0.7 for a metal's p."}, "notes": ["Our DFT code projects the states on free atoms' orbitals, made orthogonal by Löwdin's method, and our own script averages over energy, so counts and shares are approximate.", "A shell's centre is the mean energy of the middle 80% of its filled states, over all its element's atoms, and its marks are the means around their 10% and 90% points. Its count includes its share of the bonds, so a formally empty shell has one too.", "Energies are from the valence-band top, and states are counted down to −17 eV. A shell may have gaps between its marks, so its centre is a mean and needn't be a level. Weight in a distant band can pull a mark far out, and the centre too.", "The shares of the highest filled and the lowest empty state are means over any states that are degenerate with them. Those within 0.3 eV can differ, since a flatter band nearby can outweigh that state.", "The empty d shell of Cs isn't projected on, so the other atoms' shares take in part of that weight.", "These states are calculated without spin–orbit coupling, which would split Cs 5p and I 5p.", "The remaining notes are on the crystal's structure and ground state.", "The gap of a halide in r²SCAN+rVV10 is typically 25 to 35% too narrow, by our tests.", "With spin–orbit coupling a gap in r²SCAN+rVV10 is usually too narrow, so it needn't be nearer the real one than the gap without."], "caution": "Some of these results are doubtful; see the notes after them.", "values": {"filled_shells": {"Cs 5p": {"electrons_per_atom": 6.0, "centre_eV": -6.84, "lower_mark_eV": -7.1, "upper_mark_eV": -6.7}, "K 3p": {"electrons_per_atom": 6.0, "centre_eV": -12.4, "lower_mark_eV": -12.4, "upper_mark_eV": -12.4}, "I 5p": {"electrons_per_atom": 5.8, "centre_eV": -0.39, "lower_mark_eV": -0.8, "upper_mark_eV": -0.1}}, "shares_within_0.3_eV_of_the_valence_band_top_percent": {"I 5p": 97, "the rest": 3}, "shares_within_0.3_eV_of_the_conduction_band_bottom_percent": {"I 5p": 2, "the rest": 98}, "shares_of_the_highest_filled_state_percent": {"I 5p": 98, "the rest": 2}, "shares_of_the_lowest_empty_state_percent": {"the rest": 100}}, "structure": {"cell": {"a": 10.665, "b": 15.038, "c": 5.305}, "sites": [["Cs", "2a", 0, 0, 0], ["Cs", "4f", 0.25, 0.25, 0.5], ["K", "2b", 0.5, 0, 0], ["I", "4h", 0.2672, 0, 0.5], ["I", "4i", 0, 0.2596, 0]], "relaxed_in": "r²SCAN+rVV10", "starting_structure": "a calculated one from the Alexandria database"}, "ground_state": {"method": "r²SCAN+rVV10", "program": "our DFT code", "energy_above_hull_meV_per_atom": 43, "magnetic_order": "none"}, "notes_on_the_results": {"notes": ["The highest energy at which Cs 5p holds most of the states is −6.58 eV, and the next band begins 5.55 eV above that. The highest energy at which K 3p holds most of the states is −12.33 eV, and the next band begins 1.65 eV above that.", "The rest of the states lies in shells that aren't named, such as most elements' outer s, or in no orbital, as between the atoms. At the conduction-band bottom it is so large that the named shells are a poor description. Most metals' empty p shells aren't projected on, so their neighbours' counts and shares take in part of that weight."]}, "run_times": {"this_property": ["Our DFT code, r²SCAN+rVV10 single point with density of states (8 atoms, 45 k-points, 539-point k-mesh for the density of states): 13 s on 16 vCPUs (AMD EPYC)."]}}